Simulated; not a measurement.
{"formula": "YbIr3B2", "space_group": "P6/mmm", "property": "electric field gradients and quadrupole couplings", "method": {"name": "r²SCAN", "program": "dft", "known_error": "These runs use the DFT code's usual PAW data, as the ground state did."}, "notes": ["The gradients are for atoms at rest. Vzz is the tensor's principal value of largest size. A coupling is the size of eQVzz/h, for the isotope's tabulated quadrupole moment Q (Stone, IAEA, INDC(NDS)-0833, 2021).", "Spin–orbit coupling is left out, which can move the gradients at and beside Yb and Ir. In our tests it moved some heavy elements' by next to nothing, and Bi's in Bi₂Se₃ by over half.", "The gradients are those of the magnetic state, whose order, uneven filling of the orbitals or slight distortion can give a site a gradient or an asymmetry that the structure's symmetry forbids. Where it makes a site's atoms differ, the largest is given. An NQR line leaves out the hyperfine field of that order, which would split it.", "The remaining notes are on the crystal's structure and ground state.", "r²SCAN binds trivalent Yb too weakly, by about 0.6 eV for each Yb atom beyond its usual error, and divalent YbCl₂ by 0.4, in our tests against measurement. It also puts Yb's filled 4f levels too high, which narrows the gap of a compound of divalent Yb or closes it."], "caution": "Some of these results are doubtful; see the notes after them.", "values": {"sites": {"Yb": {"Vzz_1e21_V_per_m2": null}, "Ir": {"Vzz_1e21_V_per_m2": -4.95, "asymmetry": 0.83, "Vzz_axis": "at right angles to c", "isotope": "191Ir", "quadrupole_coupling_size_MHz": 97.7, "highest_NQR_line_MHz": 54.1}, "B": {"Vzz_1e21_V_per_m2": 0.13, "asymmetry": 0.02, "isotope": "11B", "quadrupole_coupling_size_MHz": 0.132, "highest_NQR_line_MHz": 0.066}}}, "structure": {"cell": {"a": 5.589, "c": 2.934}, "sites": [["Yb", "1a", 0, 0, 0], ["Ir", "3g", 0.5, 0, 0.5], ["B", "2c", "1/3", "2/3", 0]], "relaxed_in": "r²SCAN", "starting_structure": "a calculated one from the Materials Project"}, "ground_state": {"method": "r²SCAN", "program": "dft", "energy_above_hull_meV_per_atom": 0, "magnetic_order": "antiferromagnetic", "kind_of_order_is_decided_in_this_method": false}, "notes_on_the_results": {"notes": ["In 10²¹ V/m², Vzz comes out as +8.6 (asymmetry 0.02) at Yb. That isn't given as a value, since the f shell may be partly filled, and this calculation can't be relied on for which of its orbitals are filled.", "At Ir, a coarser mesh of k-points changes the gradient by 9%.", "By Löwdin's projections in the DFT code, Ir's d orbitals hold 7.85 electrons, and dxy + dx²−y² − (dxz + dyz)/2 − dz² is +0.27, with z along the axis of Vzz. These counts move charge from anions to cations, so they compare only between sites with like neighbours, and to about 0.03 electron. A positive imbalance makes Vzz more positive, but uneven p orbitals, which aren't counted, often outweigh it.", "The gradient at Ir is less sure than the known error says.", "At B, a coarser mesh of k-points may change the gradient by up to a quarter, or by 0.04 × 10²¹ V/m² where it is small.", "Where the asymmetry is near 1, Vzz's sign and axis say little.", "The remaining notes are on the crystal's structure and ground state.", "The magnetic order is undecided, since the lowest states are too close to rank with confidence. DFT often gives a metal weak moments that the real one lacks, so this one's may not be real."]}, "run_times": {"this_property": ["r²SCAN single point with electric field gradients (12 atoms, 1,190 k-points, spin-polarised): 2.1 min on 16 vCPUs (Intel Xeon).", "r²SCAN single point with electric field gradients on a coarser k-mesh as a check (12 atoms, 560 k-points, spin-polarised): 5.4 min on 4 vCPUs (Intel Xeon).", "r²SCAN single point (12 atoms, 850 k-points, spin-polarised): 1.9 min on 16 vCPUs (AMD EPYC).", "Together these used 86 vCPU-minutes."]}}